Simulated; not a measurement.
{"formula": "TmOs2", "space_group": "P6_3/mmc", "property": "optical response and colour of a metal", "method": {"name": "r²SCAN", "program": "our DFT code", "known_error": "In our tests on 21 metals, its reflectance near 633 nm missed the measured one by 4 percentage points in the median, but by 19 to 28 in copper, TiN and AuAl₂, and in an earlier test by 38 in VN."}, "notes": ["The spectrum is that of independent particles, without local fields or spin–orbit coupling. The free electrons' damping isn't calculated, but taken as 0.1 eV. The transitions between bands are smeared by 0.1 eV, and their lifetimes, which would smooth peaks and dips, are left out.", "A reflectance is a flat surface's at normal incidence, and the colour is that of its mirror reflection in daylight. They and ε are means over polarisations. The film is free-standing and has that mean ε, and the sunlight is AM1.5G. The sphere is far smaller than the wavelength, and a value for a range is a mean over photon energy. The dip is the lowest clear local minimum from 390 to 750 nm, and its place is only rough.", "The 4f electrons of Tm are held in the core, so every transition from or to them is missing.", "The lowest plasmon is taken as the first energy at which ε₁ rises through zero with an ε₂ under 2, or under 5 if that zero is sharp. The strongest peak of energy loss can lie far higher. Over 8 eV ε₁ often grazes zero, so the plasmon can be many eV wide, and another zero could have counted. Its energy hasn't been tested against measurement.", "The remaining notes are on the crystal's structure and ground state.", "Tm is calculated as trivalent, with its 4f electrons held in the core, so their moment and levels are left out. Its PAW file is pslibrary's, regenerated with an added f projector that was set by agreement with VASP.", "The ground state's values with spin–orbit coupling are our DFT code's without it, plus the changes that VASP finds in r²SCAN, since our DFT code can't add it with our PAW files that hold 4f electrons in the core."], "structure": {"cell": {"a": 5.255, "c": 8.746}, "sites": [["Tm", "4f", "1/3", "2/3", 0.0659], ["Os", "2a", 0, 0, 0], ["Os", "6h", 0.8276, 0.6552, 0.25]], "relaxed_in": "r²SCAN", "starting_structure": "a calculated one from the Materials Project"}, "values": {"unscreened_plasma_energy_of_free_electrons_eV": 4.07, "least_unscreened_plasma_energy_over_polarisations_eV": 3.49, "polarisation_of_plasmon_and_onset": "along c", "lowest_plasmon_eV": 16.1, "interband_onset_eV": null, "reflectance_percent": {"450 nm": 57, "550 nm": 62, "633 nm": 63, "650 nm": 62}, "permittivity_at_633_nm": {"ε1": -2.0, "ε2": 34}, "dip_in_reflectance": {"wavelength_nm": 470, "reflectance_percent": 55}, "interband_ε2": {"0.5 eV": 85, "0.75 eV": 60, "1 eV": 44, "1.25 eV": 33, "1.5 eV": 35, "2 eV": 33, "3 eV": 21, "5 eV": 10}, "plasmonic_quality_−ε1/ε2_at_633_nm": 0.06, "colour_CIELAB": {"L*": 83, "a*": 0, "b*": 5, "C*": 5}, "sunlight_absorbed_by_an_opaque_piece_percent": 37, "daylight_through_a_10_nm_film_percent": 15, "width_of_hyperbolic_range_eV": 0.0, "absorption_of_a_small_sphere_in_water_um2_per_um3": {"400 to 700 nm": 11, "700 to 1350 nm": 3.8}, "mean_interband_ε2_from_800_to_2500_nm": 48}, "ground_state": {"method": "r²SCAN", "program": "our DFT code", "energy_above_hull_meV_per_atom": 0, "magnetic_order_without_4f_moments": "none"}, "notes_on_the_results": {"notes": ["The free electrons' plasma energy is 4.07 eV (3.5 across c and 5.0 along c). The plasmon is given for light polarised along c, where the crystal conducts best. That polarisation's ε₁ first rises through zero at 1.35 eV, but with an ε₂ of 30 that is too damped to count as a plasmon. The lowest zero that is sharp, or has little loss, is the plasmon at 16.10 eV.", "For light polarised along c, the ε₂ of the transitions between bands is already over 1 at 0.3 eV, the lowest energy that is looked at, so no onset is given. A clear window, in which it stays under 1 just above the plasmon, is looked for only where the plasmon lies under 5 eV.", "At 633 nm, by axis, ε is −3.3 + 37i across c and 0.60 + 29i along c. Depending on the polarisation, it reflects 64% across c and 59% along c, a contrast of 5 points.", "The absorption of a small sphere of it in water has no strong, clear peak between 0.5 and 5 eV, but rises to 53 μm² per μm³ by 5 eV. The sphere's plasmon needs ε₁ near −3.5 and a small ε₂.", "From 3.67 eV to 4.29 eV, ε₁ is negative for one polarisation and positive for another, and that is the widest of several such stretches. But to count as hyperbolic it has to be larger in size than ε₂ in both, and no such range is 0.05 eV wide. Within that stretch it comes nearest at 3.92 eV, where ε is −4.3 + 14i across c and 2.2 + 11i along c."]}, "run_times": {"this_property": ["Our DFT code, r²SCAN single point with independent-particle optics (12 atoms, 320 k-points, 122 empty bands): 26 min on 4 vCPUs (AMD EPYC)."]}}